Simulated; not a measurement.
{"formula": "Sr3Co2O7", "space_group": "I4/mmm", "property": "magnetic ordering temperature, exchange couplings and magnons", "method": {"name": "r²SCAN linear response, with a classical Monte Carlo", "program": "The DFT code and UppASD 6.0.2", "known_error": "For each of ten metals of 3d elements in our tests, it gave too high an ordering temperature, by a factor of up to two, and for SrFeO₃ by four."}, "notes": ["These values belong to the calculated collinear order, which may well not be the real one, and another order would have others.", "The spins are turned slightly, with all the electrons free to relax, and the energy is mapped on E = −Σ J e·e over pairs of unit vectors, so a positive J favours parallel spins.", "The response is on a k-mesh of 675 points, with 132 empty bands and a smearing of 0.1 eV.", "The response leaves out the U with which the crystal was relaxed.", "The Curie–Weiss temperature is much rougher than an ordering temperature, and can have the wrong sign where couplings compete.", "A coupling's neighbours are the number of such pairs that an atom of its first site has, on average.", "An element's sites are numbered as they come in the structure.", "The remaining notes are on the crystal's structure and ground state.", "r²SCAN+U can choose the wrong magnetic order, or give one to a crystal that really has none."], "caution": "Some of these results are doubtful; see the notes after them.", "values": {"curie_temperature_K": 634, "mean_field_temperature_K": 1220, "curie_weiss_temperature_K": 1220, "model_keeps_the_order": true, "magnon_bandwidth_meV": 545, "mean_spins_with_what_they_induce_μB": {"Co": 2.35}, "chief_couplings": [{"pair": "Co–Co", "distance_Å": 3.81, "neighbours": 1, "J_meV": 67.3}, {"pair": "Co–Co", "distance_Å": 3.88, "neighbours": 4, "J_meV": 65.2}, {"pair": "Co–Co", "distance_Å": 5.49, "neighbours": 4, "J_meV": -4.2}, {"pair": "Co–Co", "distance_Å": 7.77, "neighbours": 4, "J_meV": 3.7}, {"pair": "Co–Co", "distance_Å": 10.21, "neighbours": 8, "J_meV": -0.05}, {"pair": "Co–Co", "distance_Å": 10.21, "neighbours": 4, "J_meV": 0.01}]}, "structure": {"cell": {"a": 3.883, "c": 19.667}, "sites": [["Sr", "2a", 0, 0, 0], ["Sr", "4e", 0, 0, 0.18], ["Co", "4e", 0, 0, 0.4031], ["O", "2b", 0, 0, 0.5], ["O", "4e", 0, 0, 0.3081], ["O", "8g", 0, 0.5, 0.0947]], "relaxed_in": "r²SCAN+U (U = 2.3 eV on Co)", "starting_structure": "a calculated one from the Alexandria database"}, "ground_state": {"method": "r²SCAN+U", "program": "dft", "energy_above_hull_meV_per_atom": 45, "magnetic_order": "ferromagnetic", "kind_of_order_is_decided_in_this_method": false}, "notes_on_the_results": {"notes": ["An oxide or a halide without a gap is often a false metal, whose couplings can be far from the real crystal's.", "In this calculation it is a metal. The moment on O1 (0.22 μB) counts as induced, and not as a spin.", "All of one atom's couplings add up to: Co +314 meV. The model fades them out between 7 and 14 Å, and each sum is of the faded ones, though the chief couplings are given whole.", "This order isn't quite stable in the model, but cooling it in UppASD finds nothing that is lower by a thousandth of its energy.", "In one direction its order has next to no stiffness, since its layers or chains are hardly coupled or since couplings cancel, and a lone layer or chain of such spins never quite orders. So the Monte Carlo's figure is only an estimate: the temperature at which the order spreads across the finite sample that was simulated, or across one of its layers. Whether and where the real crystal orders would depend on its anisotropy and on quantum fluctuations, which are left out.", "The magnons are from linear spin-wave theory without anisotropy, and some spins twist almost freely, at least in one direction, so no stiffness is given for the long waves. The higher magnons would be broadened by the electrons' spin flips.", "The remaining notes are on the crystal's structure and ground state.", "Another structure of this formula, one built by analogy in space group Ccce, lies 14 meV per atom below the crystal.", "The magnetic order is undecided, since the lowest states are too close to rank with confidence.", "The Co ions lie on a symmetry axis and, by a rough count from the net moment, may have their d level partly filled, and no run started from a Jahn–Teller distortion that alternates from ion to ion. So r²SCAN+U could have missed a gap that needs such a distortion, or an order of the orbitals or charges.", "The crystal comes out as a metal with its U, which suits insulators: a U favours moments, and an order of charges or orbitals that would open a gap can be missed."]}, "run_times": {"this_property": ["r²SCAN single point (12 atoms, 100 k-points, spin-polarised, light settings): 18 s on 4 vCPUs (Intel Xeon).", "r²SCAN single point with exchange couplings (12 atoms, 675 k-points, spin-polarised): 16 min on 16 vCPUs (AMD EPYC).", "UppASD, classical Heisenberg Monte Carlo temperature scan with the model's ground state and spin waves (2 spins and 157 couplings per cell, supercells of some thousands of spins): 33 s on 16 vCPUs (AMD EPYC).", "Together these used 4.4 vCPU-hours."]}}